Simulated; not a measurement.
{"formula": "MnF3·3H2O", "space_group": "P2_1/c", "property": "effective masses", "method": {"name": "r²SCAN+U+rVV10 without spin–orbit coupling or phonons, as the bare bands' conductivity masses, averaged over each edge's carriers at 300 K", "program": "The DFT code and BoltzTraP2 26.3.1"}, "notes": ["A carrier's mass is the harmonic mean over directions.", "The distance to the next band is the least at one k-point, among the states within 0.1 eV of the edge.", "A density-of-states mass is that of one band with both spins which would hold as many carriers.", "The moments are held in their order, which a real crystal may have lost at 300 K. Another order, even of nearly the same energy, can halve or double a heavy mass.", "Values are capped at 50 mₑ. A heavier mass is only rough, and the interpolation's noise can make it far too light.", "These masses can depend strongly on the U, and with the same U two codes differed by a quarter in one of our tests. Real carriers in such a crystal may hop as small polarons, which are left out.", "Coordinates of k are in the reciprocal axes of the conventional cell.", "The remaining notes are on the crystal's structure and ground state.", "In our tests on oxides, the gap in r²SCAN with a U missed measured ones by 0.5 eV on average, and was about as often too wide as too narrow.", "r²SCAN+U+rVV10 can choose the wrong magnetic order, or give one to a crystal that really has none."], "caution": "Some of these results are doubtful; see the notes after them.", "structure": {"cell": {"a": 6.329, "b": 9.332, "c": 8.475, "beta": 99.73}, "sites": [["Mn", "2a", 0, 0, 0], ["Mn", "2d", 0.5, 0, 0.5], ["O", "4e", 0.0629, 0.0623, 0.7709], ["O", "4e", 0.2721, 0.6151, 0.5345], ["O", "4e", 0.3386, 0.1875, 0.3937], ["H", "4e", 0.0455, 0.5753, 0.8254], ["H", "4e", 0.2019, 0.046, 0.7384], ["H", "4e", 0.2631, 0.7195, 0.5162], ["H", "4e", 0.2596, 0.1844, 0.2848], ["H", "4e", 0.2565, 0.246, 0.4569], ["H", "4e", 0.378, 0.5976, 0.6319], ["F", "4e", 0.1478, 0.1555, 0.0884], ["F", "4e", 0.2429, 0.6061, 0.9758], ["F", "4e", 0.4582, 0.056, 0.702]], "relaxed_in": "r²SCAN+U+rVV10 (U = 1.7 eV on Mn)", "starting_structure": "a measured one from the Crystallography Open Database"}, "values": {"electron_mass_mₑ": "over 50", "electron_masses_by_direction_mₑ": {"at 8° from the normal to the bc plane": "over 50", "along b": "over 50", "at 8° from c": "over 50"}, "electron_density_of_states_mass_mₑ": 22, "effective_density_of_conduction_states_at_300_K_per_cm3": 2.6e+21, "conduction_bottom_at": "zone-boundary point k = (0.5, 0.5, 0)", "distance_to_the_next_conduction_band_of_its_spin_eV": 0.0, "distance_to_the_conduction_bottom_of_the_other_spin_eV": 1.9, "hole_mass_mₑ": 37, "hole_masses_by_direction_mₑ": {"along b": 23, "along c": 30, "normal to the bc plane": "over 50"}, "hole_density_of_states_mass_mₑ": 12, "effective_density_of_valence_states_at_300_K_per_cm3": 1.1e+21, "valence_top_at": "zone-boundary point k = (0.5, 0, 0)", "distance_to_the_next_valence_band_of_its_spin_eV": 0.0, "distance_to_the_valence_top_of_the_other_spin_eV": 1.71}, "ground_state": {"method": "r²SCAN+U+rVV10", "program": "dft", "energy_above_hull_meV_per_atom": 0, "magnetic_order": "ferromagnetic", "kind_of_order_is_decided_in_this_method": false}, "notes_on_the_results": {"notes": ["The conduction band comes within 0.02 eV of its bottom at the zone-boundary point k = (0.5, 0, 0) too.", "Electrons, whose edge lies at the zone-boundary point k = (0.5, 0.5, 0): 160 mₑ at 8° from the normal to the bc plane, 430 along b and 490 at 8° from c, with a harmonic mean of 280. Their band comes within 0.02 eV of that edge at the zone-boundary point k = (0.5, 0, 0), where the gap counts as direct. Their density-of-states mass, that of one band with both spins which would hold as many carriers as all their valleys do, is 22.3 mₑ. Two bands of one spin meet at the edge, to within 5 meV. The other spin's edge lies about 1.90 eV higher.", "Holes, whose edge lies at the zone-boundary point k = (0.5, 0, 0): 22.9 mₑ along b, 29.7 along c and 290 normal to the bc plane, with a harmonic mean of 37.1. Their density-of-states mass, that of one band with both spins which would hold as many carriers as all their valleys do, is 12.1 mₑ. At the edge's own wavevector, the next band of its spin lies 0.07 eV lower. Among the states within 0.1 eV of the edge, that vertical distance falls to zero. The other spin's edge lies about 1.71 eV lower.", "HSE06 puts the conduction bottom at Γ, so the electrons' masses may differ from these.", "HSE06 puts the valence top at Γ, so the holes' masses may differ from these.", "The gap of these bands, 1.65 eV, is well under HSE06's, 3.42, but HSE06 can overstate the gaps of such compounds, so either may be the nearer.", "A check of the slopes at some points suggests that the interpolation makes the electrons about 12% too heavy.", "A check of the slopes at some points suggests that the interpolation makes the holes about 10% too heavy.", "The remaining notes are on the crystal's structure and ground state.", "The magnetic order is undecided, since the lowest states are too close to rank with confidence."], "on_the_method": {"known_error": "We have no test on magnets or on crystals of molecules or on bands as narrow as its electrons' and holes', whose masses depend strongly on the functional and the U, and whose real carriers often hop as small polarons."}}, "run_times": {"this_property": ["r²SCAN+U+rVV10 single point with band energies, 5 runs (52 atoms, 80 k-points, spin-polarised): from 21 s (bands at 1 k-point) to 3.2 min (bands at 320 k-points) on 16 vCPUs, summing to 8.0 min.", "BoltzTraP2, band interpolation and Boltzmann transport (52 atoms, 8 bands, 75 irreducible k-points): 3 s on 4 vCPUs (AMD EPYC).", "Together these used 2.1 vCPU-hours."]}}